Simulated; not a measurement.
{"formula": "MgHfP2", "space_group": "R-3m", "property": "relaxed structure and formation energy", "method": {"name": "r²SCAN", "program": "dft", "known_error": "On compounds other than oxides and halides in our tests, it missed measured formation enthalpies by 0.06 eV per atom and volumes by 1.6% on average. Its competing phases and elements may have used any of our builds. Put on one zero, their energies agreed within 0.13 meV per atom in nine of ten, but about one magnetic run in fifty ended in another state."}, "notes": ["A learned potential took the relaxation's first steps, and DFT finished it. No distortion of lower symmetry was looked for, except any that an order of spins or orbitals brings, so the crystal may be unstable against one.", "The values with spin–orbit coupling rest on a further run, with no atom moved. All the others leave it out.", "The hull is built from a list of measured and predicted phases of these elements, in the same method. Most of those were relaxed by a learned potential and then loosely by DFT, which in a few left the potential's cell as it was.", "In our tests the cohesive energies of 22 transition metals missed by 0.4 eV per atom on average, and a compound carries its elements' errors in proportion.", "The states at the Fermi level are averaged over about 0.1 eV.", "The formation energy is relative to hcp Mg, hcp Hf and black P (measured enthalpies usually start from red P or else from white P, which lies higher).", "Our list of phases has no other structure of this formula, so none was compared."], "values": {"formation_energy_eV_per_atom": -1.06, "energy_above_hull_meV_per_atom": 18, "cohesive_energy_eV_per_atom": 4.77, "band_gap_eV": 0.0, "states_at_fermi_level_per_eV_per_atom": 0.13, "unenhanced_sommerfeld_coefficient_mJ_per_K2_per_mol_of_atoms": 0.31, "density_g_per_cm3": 5.86, "volume_Å3_per_atom": 18.74, "magnetic_order": "none", "formation_energy_with_spin_orbit_eV_per_atom": -1.058, "band_gap_with_spin_orbit_eV": 0.0, "states_at_fermi_level_with_spin_orbit_per_eV_per_atom": 0.13, "dimensions_of_bonding": 3, "is_polar": false, "nearest_neighbours_Å": {"Hf–P": 2.63, "Mg–P": 2.68}, "neighbours": {"Mg": "6 P at 2.68 Å [MgP₆ octahedron]", "Hf": "6 P at 2.63 Å [HfP₆ octahedron]", "P": "3 Hf at 2.63 Å and 3 Mg at 2.68 Å"}, "shortest_distances_of_other_pairs_Å": {"Mg–Mg": 3.74, "Hf–Hf": 3.74, "Mg–Hf": 3.78}, "lowest_mixture_of_other_formulas": [{"formula": "HfP", "space_group": "P6_3/mmc", "share_of_atoms": 0.5, "formation_energy_eV_per_atom": -1.437, "structure_is_from": "the Materials Project"}, {"formula": "Mg3P2", "space_group": "Ia-3", "share_of_atoms": 0.375, "formation_energy_eV_per_atom": -0.824, "structure_is_from": "the Materials Project"}, {"formula": "MgP4", "space_group": "P2_1/c", "share_of_atoms": 0.125, "formation_energy_eV_per_atom": -0.399, "structure_is_from": "the Materials Project"}], "energy_above_that_mixture_meV_per_atom": 18}, "structure": {"cell": {"a": 3.737, "c": 18.595}, "sites": [["Mg", "3a", 0, 0, 0], ["Hf", "3b", 0, 0, 0.5], ["P", "6c", 0, 0, 0.2476]], "relaxed_in": "r²SCAN", "before_relaxation": {"source": "a calculated one from the Alexandria database", "space_group": "R-3m", "cell": {"a": 3.737, "c": 18.634}, "sites": [["Mg", "3a", 0, 0, 0], ["Hf", "3b", 0, 0, 0.5], ["P", "6c", 0, 0, 0.2478]]}}, "notes_on_the_results": {"notes": ["Through its 6 P, Mg shares edges with 6 Mg and 6 Hf, and corners with 6 Hf. Through its 6 P, Hf shares edges with 6 Mg and 6 Hf, and corners with 6 Mg.", "No moments survive from a start with parallel spins.", "It has no gap, as the valence and conduction bands overlap, by at least 0.65 eV.", "With spin–orbit coupling it has no gap, as the valence and conduction bands overlap by at least 0.70 eV. Without it there is none, as they overlap by at least 0.65 eV. The two overlaps come from different k-points, so a change in them needn't all be the coupling's."]}, "run_times": {"relaxation_and_ground_state": ["The learned potential PET-MAD, first guess at the structure, which DFT may not use (4 atoms): 10 s on 4 vCPUs (Intel Xeon).", "r²SCAN single point, 3 runs (4 atoms): from 5 s (500 k-points, light settings) to 7 s (500 k-points, spin-polarised, light settings) on 4 vCPUs (AMD EPYC), summing to 19 s.", "r²SCAN relaxation (4 atoms, 500 k-points, 5 steps): 10 s on 4 vCPUs (AMD EPYC).", "r²SCAN relaxation (4 atoms, 2,916 k-points, 4 steps): 9 s on 16 vCPUs (AMD EPYC).", "r²SCAN single point with band energies, 2 runs (4 atoms, 784 k-points): 7 s (bands at 8 k-points) and 15 s (bands at 300 k-points) on 4 vCPUs (AMD EPYC).", "r²SCAN single point with band energies (4 atoms, 784 k-points, bands at 1,030 k-points): 8 s on 16 vCPUs (AMD EPYC).", "r²SCAN single point with density of states (4 atoms, 2,048 k-points): 18 s on 4 vCPUs (AMD EPYC).", "r²SCAN+SOC single point with density of states (4 atoms, 2,048 k-points): 15 s on 16 vCPUs (AMD EPYC).", "r²SCAN+SOC single point with band energies (4 atoms, 2,048 k-points, bands at 10 k-points): 14 s on 16 vCPUs (AMD EPYC).", "Together these used 18 vCPU-minutes."]}}